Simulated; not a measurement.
{"formula": "CoPd8Zn2", "space_group": "C2/m", "property": "relaxed structure and formation energy", "method": {"name": "r²SCAN", "program": "dft", "known_error": "On magnetic metals in our tests, it missed measured formation enthalpies by 0.08 eV per atom and volumes by 2% on average. Its competing phases and elements may have used any of our builds. Put on one zero, their energies agreed within 0.13 meV per atom in nine of ten, but about one magnetic run in fifty ended in another state."}, "notes": ["A learned potential took the relaxation's first steps, and DFT finished it. No distortion of lower symmetry was looked for, except any that an order of spins or orbitals brings, so the crystal may be unstable against one.", "The hull is built from a list of measured and predicted phases of these elements, in the same method. Most of those were relaxed by a learned potential and then loosely by DFT, which in a few left the potential's cell as it was.", "In our tests the cohesive energies of 22 transition metals missed by 0.4 eV per atom on average, and a compound carries its elements' errors in proportion.", "The states at the Fermi level are averaged over about 0.1 eV.", "A label such as Pd1 counts that element's sites, in the structure's order.", "Our list of phases has no other structure of this formula, so none was compared.", "r²SCAN puts the magnetic metals Cr, Fe and Co too low in energy beside many of their compounds, so one that has been made can seem unstable, most of all where that element is among its competing phases. In our tests, the formation energies of CoSb, Co₂P, Zr₂Co, HfCo₂, FeGe, FeSi and Cr₃Si lay about 0.1 to 0.2 eV per atom above measured ones, but those of Pt's alloys with Cr or Fe (CrPt₃, FePt, FePt₃ and Fe₃Pt) lay about as far below.", "r²SCAN can give a metal moments that are too large, or that the real one lacks, and can choose the wrong order."], "values": {"formation_energy_eV_per_atom": -0.24, "energy_above_hull_meV_per_atom": 32, "cohesive_energy_eV_per_atom": 3.92, "band_gap_eV": 0.0, "states_at_fermi_level_per_eV_per_atom": 0.6, "unenhanced_sommerfeld_coefficient_mJ_per_K2_per_mol_of_atoms": 1.43, "density_g_per_cm3": 10.92, "volume_Å3_per_atom": 14.4, "magnetic_order": "ferromagnetic", "kind_of_order_is_decided_in_this_method": true, "net_moment_μB_per_formula_unit": 3.22, "dimensions_of_bonding": 3, "is_polar": false, "nearest_neighbours_Å": {"Pd–Zn": 2.59, "Co–Pd": 2.6}, "neighbours": {"Co": "12 Pd at 2.60 to 2.83 Å [cuboctahedron]", "Pd1": "3 Zn (2 at 2.66 and 1 at 2.70 Å), 8 Pd at 2.71 to 2.87 Å and 1 Co at 2.72 Å [cuboctahedron]", "Pd2": "3 Zn (1 at 2.59 and 2 at 2.77 Å), 1 Co at 2.60 Å and 8 Pd at 2.71 to 2.78 Å [cuboctahedron]", "Pd3": "3 Zn (1 at 2.63 and 2 at 2.67 Å), 7 Pd at 2.71 to 2.78 Å and 2 Co at 2.83 Å [cuboctahedron]", "Pd4": "1 Zn at 2.64 Å, 9 Pd at 2.71 to 2.84 Å and 2 Co at 2.74 Å [cuboctahedron]", "Zn": "10 Pd at 2.59 to 2.77 Å and 2 Zn at 2.92 Å [cuboctahedron]"}, "shortest_distances_of_other_pairs_Å": {"Co–Zn": 3.78, "Co–Co": 3.99}, "lowest_mixture_of_other_formulas": [{"formula": "Pd2Zn", "space_group": "Pnma", "share_of_atoms": 0.545, "formation_energy_eV_per_atom": -0.48, "structure_is_from": "the Materials Project"}, {"formula": "CoPd8", "space_group": "I4/mmm", "share_of_atoms": 0.273, "formation_energy_eV_per_atom": -0.021, "structure_is_from": "OQMD"}, {"formula": "CoPd2", "space_group": "I4/mmm", "share_of_atoms": 0.182, "formation_energy_eV_per_atom": -0.025, "structure_is_from": "Alexandria"}], "energy_above_that_mixture_meV_per_atom": 32}, "structure": {"cell": {"a": 13.638, "b": 3.988, "c": 6.079, "beta": 106.69}, "sites": [["Co", "2a", 0, 0, 0], ["Pd", "4i", 0.098, 0, 0.457], ["Pd", "4i", 0.1774, 0, 0.9205], ["Pd", "4i", 0.3549, 0, 0.8006], ["Pd", "4i", 0.4571, 0, 0.2672], ["Zn", "4i", 0.2776, 0, 0.3521]], "relaxed_in": "r²SCAN", "before_relaxation": {"source": "a calculated one from the Alexandria database", "space_group": "C2/m", "cell": {"a": 13.802, "b": 3.987, "c": 6.174, "beta": 106.93}, "sites": [["Co", "2a", 0, 0, 0], ["Pd", "4i", 0.0972, 0, 0.4551], ["Pd", "4i", 0.1782, 0, 0.9177], ["Pd", "4i", 0.3582, 0, 0.8074], ["Pd", "4i", 0.457, 0, 0.2677], ["Zn", "4i", 0.277, 0, 0.3537]]}}, "notes_on_the_results": {"notes": ["The formation energy is relative to ferromagnetic fcc Co (lower in r²SCAN than its usual form), fcc Pd (ferromagnetic in r²SCAN, unlike the real metal; the moments lower that metal by about 10 meV per Pd atom) and hcp Zn."]}, "run_times": {"relaxation_and_ground_state": ["The learned potential PET-OMat, first guess at the structure, which DFT may not use (11 atoms): 8 s on 4 vCPUs (AMD EPYC).", "r²SCAN single point, 2 runs (11 atoms): 14 s (336 k-points, light settings) and 27 s (72 k-points, spin-polarised) on 4 vCPUs (AMD EPYC).", "r²SCAN single point, 14 runs (spin-polarised): from 13 s (11 atoms, 288 k-points, light settings) to 2.3 min (22 atoms, 168 k-points, light settings) on 16 vCPUs, summing to 13 min.", "r²SCAN relaxation, 3 runs (spin-polarised): from 28 s (11 atoms, 240 k-points, 5 steps) to 3.4 min (44 atoms, 160 k-points, 4 steps) on 16 vCPUs (AMD EPYC), summing to 5.1 min.", "r²SCAN single point with band energies (11 atoms, 640 k-points, bands at 404 k-points, spin-polarised): 56 s on 16 vCPUs (AMD EPYC).", "Together these used 5.1 vCPU-hours."]}}